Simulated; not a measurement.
{"formula": "Rb2PbI2Br2", "space_group": "I4/mmm", "property": "Bader charges", "method": {"name": "r²SCAN+rVV10, with Bader's analysis of the density", "program": "our DFT code", "known_error": "In our tests on over 100 crystals, our DFT code's and VASP's mean charges of an element differed by 0.01 e in the median, and by about 0.3 e at most, in perchlorates, where our DFT code's match a calculation with all the electrons."}, "notes": ["A Bader charge is not an oxidation state: in a salt it's usually smaller, and in an alloy it also counts how the atoms share the space.", "Our own script averages the atoms' charges, and gives any maximum of the density on a bond between two like atoms of a non-metal or metalloid to those atoms.", "The values leave out spin–orbit coupling.", "The remaining notes are on the crystal's structure and ground state.", "Without spin–orbit coupling, the gap in r²SCAN+rVV10 of a halide of Tl or Pb is typically about 10% too narrow.", "With spin–orbit coupling a gap in r²SCAN+rVV10 is usually too narrow, so it needn't be nearer the real one than the gap without."], "values": {"mean_charges_e": {"Rb": 0.87, "Pb": 1.11, "I": -0.72, "Br": -0.7}, "mean_basin_volumes_Å3": {"Rb": 32.9, "Pb": 23.9, "I": 63.3, "Br": 40.9}}, "structure": {"cell": {"a": 5.818, "c": 18.37}, "sites": [["Rb", "4e", 0, 0, 0.3687], ["Pb", "2a", 0, 0, 0], ["I", "4e", 0, 0, 0.1731], ["Br", "4c", 0, 0.5, 0]], "relaxed_in": "r²SCAN+rVV10", "starting_structure": "a calculated one from the Alexandria database"}, "ground_state": {"method": "r²SCAN+rVV10", "program": "our DFT code", "energy_above_hull_meV_per_atom": 49, "magnetic_order": "none"}, "notes_on_the_results": {"notes": ["The basins leave out 4% of the cell, where the density is under 0.001 electrons per bohr³."]}, "run_times": {"this_property": ["Our DFT code, r²SCAN+rVV10 single point with Bader charges (7 atoms, 147 k-points): 26 s on 4 vCPUs (Intel Xeon)."]}}